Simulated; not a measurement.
{"subject": "A step of wet etching: the Ge–H bond of Ge(SiH₃)₂(OH)–H, attacked in water by HF, with 3 further water molecules", "context": "The cluster is a free molecule that stands for one site of SiGe, with no lattice to hold it. The etchant is met in dilute HF. Clusters and etchants are crossed systematically, so this needn't be a workable etch, and one step's rate isn't a film's etch rate.", "cluster_smiles": "[OH][Ge:1]([SiH3])([SiH3])[H:2]", "etchant_smiles": "[FH:3]", "numbered_atoms": "1 is the centre, 2 leaves it, and 3 or an atom like it attacks. Protons on N, O, S and halogens are free to move, so the names are of the starting forms.", "total_charge": 0, "method": {"search": "A learned potential (OrbMol-v2), with a correction for the solvent that we fitted to DFT, searched at random for the complexes, intermediates and saddles, with protons passing directly or by way of the other molecules. It kept only paths on which the named etchant breaks the named bond, though a water may bind the centre too, and which leave the cluster's other bonds whole. So an attack by another of the molecules, on another bond or on a capping group may be faster. Most of that search ran on a quicker network that we taught to copy the potential, which then refined the lowest. All structures are closed shells, so no path by way of radicals, or of the solid's own electrons and holes, was searched.", "structures_and_vibrations": "B3LYP-D4 in PySCF, in a C-PCM continuum of water with SMD's radii (but at least 2 Å for metals), then converged the lowest candidates, followed each saddle downhill to both its ends by relaxations in short steps, and gave the vibrations, by differences of its forces. Its basis is def2-SVP on H to F, and def2-TZVP on heavier atoms without the main groups' f functions, with diffuse functions on N, chalcogens and halogens. Every structure, vibration and energy here is from DFT or beyond. ", "energies": "Final energies are single points by PySCF, in the def2-TZVPD basis with density fitting, in SMD's continuum of water at 25 °C, with SMD18's radii for Br and I and at least 2 Å for each metal. Elements past Kr have def2's scalar-relativistic core potentials, and there is no other relativity, no spin–orbit coupling and no counterpoise correction. The second continuum is C-PCM, with 1.2 times the van der Waals radii (1.32 Å for H, and at least 2.4 Å for metals) and no surface tensions. The values in a vacuum are on the same structures. There most ions with two or more negative charges don't bind their last electrons, which only the basis holds in. CCSD(T) is a composite estimate of its basis limit in a vacuum, with ωB97M-V's solvation energy added: Hartree–Fock in quadruple zeta, MP2's correlation extrapolated from triple and quadruple zeta (both by PySCF), and Psi4's DLPNO-CCSD(T) less its local MP2 in triple zeta, with its normal cut-offs, but for a tight one on pairs and looser ones on triples. The bases are jun-cc-pV(n+d)Z for H, B to F and Al to Cl, cc-pwCVnZ for the d block, and aug-cc-pwCVnZ less its highest diffuse shell for the heavier p block, with core potentials from Cu on. The d block's outer cores and the heavier p block's d shells are correlated, and other cores are frozen. On 14 small reactions of ours, the local approximation was 0.014 eV (0.6% of their mean size) from canonical CCSD(T) on average, and at most 0.04 eV (3%), and bound every complex a little too weakly.", "charges_and_bond_orders": "Charges, Wiberg's bond orders (both in intrinsic atomic orbitals) and frontier levels are ωB97M-V's in SMD. Atoms are numbered by their lines in that point's own structure, and angles are in degrees.", "free_energies": "A free energy adds to each method's energy the zero-point and thermal terms of a rigid rotor and harmonic oscillator, with Grimme's free-rotor entropy for soft modes, at 1 mol/L. Each state is the lowest arrangement that was found for it, with no symmetry number or entropy of conformers, so values are for one bond. Changes of conformer and of hydrogen bonds, the moves of protons away from an intermediate's centre or within the reactants' and products' complexes, and a metal's uptake of water are all taken to be fast.", "barriers_and_rates": "The barrier is the largest rise in free energy along the path, from the separate reactants, their complex, or any intermediate that is reached before that rise's top. B3LYP-D4, with estimated thermal terms, judges which minima off the path are so reached. But where such a minimum seemed deep enough to raise the barrier, and its way in lay within about 30 kJ/mol of that top, ωB97M-V at 25 °C settles it for all methods. Every method's barrier is along the path that is lowest by ωB97M-V, which needn't be its own lowest. Rates are Eyring's, with no tunnelling or recrossing. The continuum is that of pure water at 25 °C at every temperature, which is a rough stand-in for a hot or concentrated bath, and its own entropy is counted in the energy. Bringing molecules together costs a gas's entropy here, so a barrier from the separate reactants probably grows too fast with temperature, by roughly 15 kJ/mol in 100 K, and these rates give no reliable activation energy."}, "known_errors": "These calculations missed their check against measurements, in every method. On 31 measured rates of molecules in water, ωB97M-V's barriers are 13 kJ/mol (17%) off on average, which is over a hundredfold in rate. It orders 49 of 53 clearly different pairs of molecules' rates rightly, but its differences are about as far off as the measured ones are large. Against 19 etch rates of Si, Ge and their compounds, each taken as one site's barrier, it's 27 kJ/mol (30%) off, and orders only 16 of 21 clear pairs rightly, so it doesn't predict selectivities. Its 22 activation energies are 30 kJ/mol (51%) too low on average. No molecule tested an oxidation, fluoride's attack on Si, or any bond of Si or Ge but Si–O, and nothing tested HfO₂, ZrO₂, a low-k film or any III–V compound but AlN. For bonds of Ge, ωB97M-V rightly makes SiGe slower than Si in TMAH, but with a barrier 40 kJ/mol (46%) too high. That of Ge in H₂O₂ is 57 (83%) too high, which wrongly makes it slower than Si there, though it really etches far faster. In our own tests, three new searches in place of the one, with an earlier and less thorough way of following them up, moved 102 barriers by 4 kJ/mol (6%) on average, 13 of them by over 10, and by at most 26. Converging and vibrating the structures again in a triple-zeta basis on every atom moved 21 smaller cases' barriers by 1.2 kJ/mol (1.4%) on average, and by at most 4. The forces leave out the grid's response. Adding it, on a finer grid, moved 34 structures' free energies by 0.3 kJ/mol on average (0.4% of a typical barrier), and by at most 3.", "separate_reactants": {"about": "The zero of every level is the cluster alone at 1 mol/L, and the etchant together with its waters at 1 mol/L, each in the continuum.", "cluster": {"centre": "Ge2", "centre's_charge": 0.5, "centre's_neighbours": [{"atoms": "Ge2–H6", "group": "H, which leaves", "length_ang": 1.542, "bond_order": 0.95, "charge": -0.08}, {"atoms": "Ge2–O1", "group": "OH", "length_ang": 1.845, "bond_order": 0.73, "charge": -0.89, "hydrogen_bonds_accepted": 0, "angle_from_the_leaving_atom": 101}, {"atoms": "Ge2–Si3", "group": "SiH₃", "length_ang": 2.402, "bond_order": 0.96, "charge": 0.42, "angle_from_the_leaving_atom": 112}, {"atoms": "Ge2–Si4", "group": "SiH₃", "length_ang": 2.402, "bond_order": 0.96, "charge": 0.42, "angle_from_the_leaving_atom": 112}], "highest_filled_eV": -9.269, "lowest_empty_eV": 0.856}, "etchant_with_its_waters": {"molecules": "HF + 3 H₂O", "highest_filled_eV": -11.694}}, "mechanism": "associative: the centre takes a new group, and the bond breaks afterwards", "lowest_path_found": [{"point": "the reactants' complex", "molecules": "GeSi₂H₈O + HF + 3 H₂O", "free_energy_at_25_C_kJ_per_mol": {"ωB97M-V": 17.9, "PBE0-D3(BJ)": 13.4, "r²SCAN-D4": 14.7, "LC-ωPBE-D3(BJ)": 16.1, "ωB97M-V in C-PCM": 18.0}, "energy_without_thermal_terms_by_ωB97M-V_kJ_per_mol": -33.0, "centre": "Ge2", "centre's_charge": 0.47, "centre's_neighbours": [{"atoms": "Ge2–H5", "group": "H, which leaves", "length_ang": 1.54, "bond_order": 0.96, "charge": -0.07}, {"atoms": "Ge2–O1", "group": "OH", "length_ang": 1.868, "bond_order": 0.68, "charge": -0.78, "hydrogen_bonds_accepted": 1, "angle_from_the_leaving_atom": 101}, {"atoms": "Ge2–Si3", "group": "SiH₃", "length_ang": 2.399, "bond_order": 0.97, "charge": 0.44, "angle_from_the_leaving_atom": 113}, {"atoms": "Ge2–Si4", "group": "SiH₃", "length_ang": 2.4, "bond_order": 0.97, "charge": 0.42, "angle_from_the_leaving_atom": 113}]}, {"point": "saddle 1", "what": "Between the two ends of its descents, Ge2–F6 forms, H10 moves from O7 to O1, H17 moves from F6 to O9, H21 moves from O8 to O7 and H23 moves from O9 to O8.", "unstable_mode_per_cm": "501i", "that_mode_mostly_changes": ["O7–H21", "O8–H21"], "free_energy_at_25_C_kJ_per_mol": {"ωB97M-V": 63.2, "PBE0-D3(BJ)": 63.2, "r²SCAN-D4": 52.8, "LC-ωPBE-D3(BJ)": 62.0, "ωB97M-V in C-PCM": 69.3}, "energy_without_thermal_terms_by_ωB97M-V_kJ_per_mol": 9.3, "centre": "Ge2", "centre's_charge": 0.5, "centre's_neighbours": [{"atoms": "Ge2–H5", "group": "H, which leaves", "length_ang": 1.534, "bond_order": 0.94, "charge": -0.09}, {"atoms": "Ge2–O1", "group": "OH", "length_ang": 1.961, "bond_order": 0.53, "charge": -0.87, "hydrogen_bonds_accepted": 1, "angle_from_the_leaving_atom": 90}, {"atoms": "Ge2–Si3", "group": "SiH₃", "length_ang": 2.388, "bond_order": 0.97, "charge": 0.42, "angle_from_the_leaving_atom": 121}, {"atoms": "Ge2–Si4", "group": "SiH₃", "length_ang": 2.388, "bond_order": 0.97, "charge": 0.44, "angle_from_the_leaving_atom": 116}, {"atoms": "Ge2–F6", "group": "F", "length_ang": 2.245, "bond_order": 0.21, "charge": -0.71, "hydrogen_bonds_accepted": 1, "angle_from_the_leaving_atom": 82}], "other_changing_bonds": [{"atoms": "O1–H10", "length_ang": 1.533, "bond_order": 0.2}, {"atoms": "O7–H10", "length_ang": 1.032, "bond_order": 0.65}, {"atoms": "O7–H21", "length_ang": 1.27, "bond_order": 0.37}, {"atoms": "O8–H21", "length_ang": 1.16, "bond_order": 0.47}, {"atoms": "O8–H23", "length_ang": 1.03, "bond_order": 0.65}, {"atoms": "O9–H23", "length_ang": 1.548, "bond_order": 0.19}]}, {"point": "intermediate 1", "what": "an adduct", "molecules": "GeSi₂H₉OF + 3 H₂O", "free_energy_at_25_C_kJ_per_mol": {"ωB97M-V": 4.9, "PBE0-D3(BJ)": 15.5, "r²SCAN-D4": 11.7, "LC-ωPBE-D3(BJ)": 10.6, "ωB97M-V in C-PCM": 2.3}, "energy_without_thermal_terms_by_ωB97M-V_kJ_per_mol": -50.1, "centre": "Ge2", "centre's_charge": 0.5, "centre's_neighbours": [{"atoms": "Ge2–H5", "group": "H, which leaves", "length_ang": 1.535, "bond_order": 0.94, "charge": -0.08}, {"atoms": "Ge2–O1", "group": "OH₂", "length_ang": 2.501, "bond_order": 0.17, "charge": -0.76, "hydrogen_bonds_accepted": 0, "angle_from_the_leaving_atom": 78}, {"atoms": "Ge2–Si3", "group": "SiH₃", "length_ang": 2.391, "bond_order": 0.97, "charge": 0.45, "angle_from_the_leaving_atom": 116}, {"atoms": "Ge2–Si4", "group": "SiH₃", "length_ang": 2.394, "bond_order": 0.97, "charge": 0.43, "angle_from_the_leaving_atom": 118}, {"atoms": "Ge2–F6", "group": "F", "length_ang": 1.899, "bond_order": 0.47, "charge": -0.62, "hydrogen_bonds_accepted": 1, "angle_from_the_leaving_atom": 96}]}, {"point": "saddle 2", "what": "Between the two ends of its descents, Ge2–H5 breaks, H19 moves from O1 to O7, H20 moves from O7 to O8, H22 moves from O8 to O9 and H23 moves from O9 to H5.", "unstable_mode_per_cm": "901i", "that_mode_mostly_changes": ["H5–H23", "O9–H23"], "free_energy_at_25_C_kJ_per_mol": {"ωB97M-V": 125.9, "PBE0-D3(BJ)": 117.6, "r²SCAN-D4": 104.7, "LC-ωPBE-D3(BJ)": 128.4, "ωB97M-V in C-PCM": 133.0}, "energy_without_thermal_terms_by_ωB97M-V_kJ_per_mol": 80.2, "centre": "Ge2", "centre's_charge": 0.75, "centre's_neighbours": [{"atoms": "Ge2–H5", "group": "H, which leaves", "length_ang": 1.849, "bond_order": 0.43, "charge": -0.29}, {"atoms": "Ge2–O1", "group": "OH", "length_ang": 1.855, "bond_order": 0.68, "charge": -0.84, "hydrogen_bonds_accepted": 1, "angle_from_the_leaving_atom": 88}, {"atoms": "Ge2–Si3", "group": "SiH₃", "length_ang": 2.395, "bond_order": 0.94, "charge": 0.43, "angle_from_the_leaving_atom": 85}, {"atoms": "Ge2–Si4", "group": "SiH₃", "length_ang": 2.399, "bond_order": 0.94, "charge": 0.41, "angle_from_the_leaving_atom": 94}, {"atoms": "Ge2–F6", "group": "F", "length_ang": 1.937, "bond_order": 0.4, "charge": -0.69, "hydrogen_bonds_accepted": 0, "angle_from_the_leaving_atom": 174}], "other_changing_bonds": [{"atoms": "H5–H23", "length_ang": 1.085, "bond_order": 0.32}, {"atoms": "O8–H22", "length_ang": 1.5, "bond_order": 0.21}, {"atoms": "O9–H22", "length_ang": 1.041, "bond_order": 0.63}, {"atoms": "O9–H23", "length_ang": 1.152, "bond_order": 0.49}]}, {"point": "the products' complex", "molecules": "GeSi₂H₇OF + H₂ + 3 H₂O", "free_energy_at_25_C_kJ_per_mol": {"ωB97M-V": -4.8, "PBE0-D3(BJ)": 5.7, "r²SCAN-D4": -3.8, "LC-ωPBE-D3(BJ)": 1.7, "ωB97M-V in C-PCM": -5.5}, "energy_without_thermal_terms_by_ωB97M-V_kJ_per_mol": -39.1, "centre": "Ge2", "centre's_charge": 0.9, "centre's_neighbours": [{"atoms": "Ge2–H5", "group": "H₂, which leaves", "length_ang": 3.645, "bond_order": 0, "charge": 0.01}, {"atoms": "Ge2–O1", "group": "OH", "length_ang": 1.81, "bond_order": 0.79, "charge": -0.85, "hydrogen_bonds_accepted": 1}, {"atoms": "Ge2–Si3", "group": "SiH₃", "length_ang": 2.41, "bond_order": 0.94, "charge": 0.42}, {"atoms": "Ge2–Si4", "group": "SiH₃", "length_ang": 2.403, "bond_order": 0.95, "charge": 0.43}, {"atoms": "Ge2–F6", "group": "F", "length_ang": 1.821, "bond_order": 0.57, "charge": -0.61, "hydrogen_bonds_accepted": 0}]}], "barrier": {"at_25_C_kJ_per_mol": {"ωB97M-V": 125.9, "PBE0-D3(BJ)": 117.6, "r²SCAN-D4": 104.7, "LC-ωPBE-D3(BJ)": 128.4, "ωB97M-V in C-PCM": 133.0}, "range_over_the_methods_kJ_per_mol": 28.3, "that_range_as_percent_of_ωB97M-V's_barrier": 22, "by_ωB97M-V_it_runs": "from the separate reactants to saddle 2", "its_parts_by_ωB97M-V_kJ_per_mol": {"energy_in_a_vacuum": 115.2, "the_continuum": -35.0, "zero_point_energy": -5.6, "thermal_enthalpy": -0.1, "minus_T_times_entropy": 51.3}, "the_same_rise_by_the_structures'_B3LYP-D4_kJ_per_mol": 124.9}, "rates": [{"celsius": 25, "barrier_by_ωB97M-V_kJ_per_mol": 125.9, "log10_of_the_rate_per_second_with_1_mol_per_L_of_etchant": {"ωB97M-V": -9.3, "PBE0-D3(BJ)": -7.8, "r²SCAN-D4": -5.5, "LC-ωPBE-D3(BJ)": -9.7, "ωB97M-V in C-PCM": -10.5}, "log10_of_the_dilute_rate_constant_from_the_separate_reactants_by_ωB97M-V_L_per_mol_s": -9.3}, {"celsius": 80, "barrier_by_ωB97M-V_kJ_per_mol": 136.0, "log10_of_the_rate_per_second_with_1_mol_per_L_of_etchant": {"ωB97M-V": -7.2, "PBE0-D3(BJ)": -6.0, "r²SCAN-D4": -4.1, "LC-ωPBE-D3(BJ)": -7.6, "ωB97M-V in C-PCM": -8.3}}], "another_path": {"mechanism": "direct: no adduct of the new group was found to lie on the path", "points": ["the reactants' complex", {"point": "saddle 3", "what": "Between the two ends of its descents, Ge2–F6 forms, Ge2–H5 breaks and H18 moves from O7 to H5.", "unstable_mode_per_cm": "914i", "that_mode_mostly_changes": ["H5–H18", "O7–H18"], "free_energy_at_25_C_kJ_per_mol": {"ωB97M-V": 127.0, "PBE0-D3(BJ)": 119.5, "r²SCAN-D4": 105.3, "LC-ωPBE-D3(BJ)": 132.7, "ωB97M-V in C-PCM": 130.5}, "energy_without_thermal_terms_by_ωB97M-V_kJ_per_mol": 75.0, "centre": "Ge2", "centre's_charge": 0.75, "centre's_neighbours": [{"atoms": "Ge2–H5", "group": "H, which leaves", "length_ang": 1.894, "bond_order": 0.39, "charge": -0.29}, {"atoms": "Ge2–O1", "group": "OH", "length_ang": 1.863, "bond_order": 0.67, "charge": -0.8, "hydrogen_bonds_accepted": 2, "angle_from_the_leaving_atom": 87}, {"atoms": "Ge2–Si3", "group": "SiH₃", "length_ang": 2.393, "bond_order": 0.94, "charge": 0.44, "angle_from_the_leaving_atom": 85}, {"atoms": "Ge2–Si4", "group": "SiH₃", "length_ang": 2.392, "bond_order": 0.94, "charge": 0.43, "angle_from_the_leaving_atom": 85}, {"atoms": "Ge2–F6", "group": "F", "length_ang": 1.929, "bond_order": 0.42, "charge": -0.68, "hydrogen_bonds_accepted": 0, "angle_from_the_leaving_atom": 174}], "other_changing_bonds": [{"atoms": "H5–H18", "length_ang": 1.068, "bond_order": 0.34}, {"atoms": "O7–H18", "length_ang": 1.17, "bond_order": 0.47}]}, "the products' complex"], "barrier_at_25_C_kJ_per_mol": {"ωB97M-V": 127.0, "PBE0-D3(BJ)": 119.5, "r²SCAN-D4": 105.3, "LC-ωPBE-D3(BJ)": 132.7, "ωB97M-V in C-PCM": 130.5}}, "net_reaction": {"about": "That bond's reaction with the neutral reagent, between separate molecules in the continuum with no explicit water, each at 1 mol/L but for water, which is pure. Against eight measured equilibria, ωB97M-V's net reactions are 28 kJ/mol (109%) too favourable for the four in which HF replaces a borate's OH, and 6 (47%) off on average for the rest. Against the NBS tables (Wagman et al., J. Phys. Chem. Ref. Data 11, Suppl. 2, 1982), ωB97M-V in SMD hydrates a lone HF 14 kJ/mol (43%) too weakly, and a water 4 kJ/mol (16%) too strongly, which by itself makes the side with HF too high.", "smiles": "F + [OH][GeH]([SiH3])[SiH3] >> [H][H] + [OH][Ge]([F])([SiH3])[SiH3]", "free_energy_at_25_C_kJ_per_mol": {"ωB97M-V": -47.1, "PBE0-D3(BJ)": -37.5, "r²SCAN-D4": -52.6, "LC-ωPBE-D3(BJ)": -41.3, "CCSD(T)": -39.5, "ωB97M-V in C-PCM": -50.8}, "energy_without_thermal_terms_by_ωB97M-V_kJ_per_mol": -43.3}, "other_saddles_or_held_points": {"about": "These are the structures' own B3LYP-D4 energies, with no thermal terms, above the reactants' complex. None is on the paths above.", "list": [{"between": ["the reactants' complex", "an adduct"], "is_a_saddle": true, "energy_kJ_per_mol": 32.1, "changing_bonds_ang": ["O–H 1.19", "Ge–O 2.60", "F–H 1.34", "O–H 1.07", "O–H 1.23"]}, {"between": ["an adduct", "a side reaction's product"], "is_a_saddle": true, "energy_kJ_per_mol": 32.8, "changing_bonds_ang": ["O–Ge 2.56", "F–H 1.34", "O–H 1.19", "O–H 1.23", "O–H 1.07"]}, {"between": ["the reactants' complex", "an adduct"], "is_a_saddle": false, "energy_kJ_per_mol": 101.6, "changing_bonds_ang": ["Ge–F 3.77"]}, {"between": ["the products' complex", "a side reaction's product"], "is_a_saddle": true, "energy_kJ_per_mol": 122.2, "changing_bonds_ang": ["Ge–H 1.91", "Ge–F 1.93", "H–H 1.08", "O–H 1.16"]}]}, "starts_in_the_search": 9530, "series": ["Ge–H, with OH or SiH₃ on the centre, in which what changes is the number of SiH₃ groups on the centre", "M(OH)–H with two M′H₃ groups, in which what changes is the elements M and M′", "Ge(SiH₃)₂(OH)–H with each etchant"], "structures_ang": {"the separate cluster": ["O -0.062 -1.923 1.148", "Ge 0.509 -0.267 0.570", "Si -1.205 1.333 1.089", "Si 1.058 -0.444 -1.761", "H -0.868 -2.200 0.685", "H 1.766 -0.060 1.440", "H -2.443 0.994 0.341", "H -0.759 2.695 0.695", "H -1.500 1.316 2.546", "H -0.163 -0.792 -2.533", "H 1.589 0.853 -2.253", "H 2.079 -1.503 -1.968"], "the reactants' complex": ["O 1.050 -0.418 1.191", "Ge 1.575 1.082 0.208", "Si 3.278 0.284 -1.281", "Si -0.395 1.972 -0.835", "H 2.125 1.996 1.319", "F -0.528 -0.137 2.942", "O 0.111 -2.251 -0.494", "O -2.505 -1.540 -0.619", "O -2.892 0.011 1.604", "H 0.184 -0.255 2.163", "H 2.690 -0.738 -2.184", "H 3.794 1.419 -2.089", "H 4.388 -0.323 -0.505", "H -0.021 3.181 -1.612", "H -1.402 2.337 0.193", "H -0.968 0.956 -1.752", "H -2.056 -0.007 2.122", "H 0.502 -2.077 -1.365", "H 0.708 -1.138 0.584", "H -2.673 -0.980 0.181", "H -0.850 -2.021 -0.588", "H -3.110 -2.292 -0.533", "H -3.004 0.940 1.350"], "saddle 1": ["O -2.010 0.472 0.816", "Ge -0.258 0.996 0.109", "Si -0.290 -0.152 -1.985", "Si -0.382 3.380 0.051", "H 0.422 0.385 1.341", "F 1.877 1.277 -0.527", "O -1.488 -1.960 1.422", "O 0.745 -2.641 0.756", "O 2.678 -1.007 0.294", "H -1.771 -1.002 1.163", "H 0.705 -1.253 -2.029", "H -1.632 -0.735 -2.262", "H 0.024 0.807 -3.077", "H -0.033 3.872 -1.307", "H -1.748 3.867 0.386", "H 0.575 3.974 1.023", "H 2.410 -0.086 -0.021", "H -2.120 -2.564 1.001", "H -2.726 0.589 0.173", "H 0.673 -3.165 -0.059", "H -0.313 -2.261 1.044", "H 3.193 -0.866 1.103", "H 1.467 -1.926 0.587"], "intermediate 1": ["O 2.291 -0.152 0.144", "Ge 0.188 0.981 -0.595", "Si 1.723 2.398 -1.759", "Si -0.352 -1.169 -1.501", "H 0.131 1.151 0.929", "F -1.460 1.858 -0.945", "O -1.513 -1.145 2.304", "O 1.211 -1.529 2.203", "O -3.125 0.376 0.633", "H 2.747 -0.747 -0.471", "H 2.611 1.563 -2.606", "H 0.983 3.354 -2.622", "H 2.550 3.158 -0.787", "H -1.622 -1.083 -2.266", "H -0.497 -2.177 -0.423", "H 0.737 -1.593 -2.417", "H -2.635 0.973 0.027", "H 0.234 -1.372 2.197", "H -1.779 -0.854 3.189", "H 1.310 -2.491 2.139", "H 1.971 -0.723 0.892", "H -3.659 -0.186 0.052", "H -2.045 -0.590 1.684"], "saddle 2": ["O -1.510 0.515 0.734", "Ge -0.358 1.118 -0.589", "Si 0.031 3.481 -0.632", "Si 0.675 -0.544 -1.977", "H 0.993 1.068 0.673", "F -1.907 1.136 -1.751", "O -2.051 -2.120 0.464", "O 0.455 -2.782 1.179", "O 1.633 -0.662 1.937", "H -1.056 0.516 1.591", "H -0.312 4.043 0.701", "H 1.478 3.707 -0.885", "H -0.761 4.187 -1.673", "H 0.891 0.028 -3.332", "H 1.982 -0.991 -1.433", "H -0.229 -1.716 -2.097", "H 1.336 -0.477 2.846", "H -2.226 -2.298 -0.473", "H -1.932 -1.134 0.521", "H -0.473 -2.592 0.865", "H 0.913 -3.186 0.426", "H 1.137 -1.520 1.618", "H 1.290 0.223 1.285"], "the products' complex": ["O -0.254 -1.082 -1.320", "Ge -1.000 0.542 -1.032", "Si 0.661 2.148 -0.349", "Si -3.109 0.080 0.023", "H -1.785 2.528 1.923", "F -1.447 1.063 -2.719", "O 2.443 -1.001 -1.604", "O 0.138 -2.365 1.120", "O 2.682 -1.308 1.108", "H 0.719 -1.025 -1.521", "H 0.016 3.477 -0.227", "H 1.224 1.721 0.953", "H 1.722 2.184 -1.386", "H -3.833 -0.896 -0.828", "H -2.851 -0.497 1.364", "H -3.883 1.338 0.140", "H 1.790 -1.718 1.225", "H 2.816 -0.151 -1.883", "H 2.648 -1.074 -0.638", "H -0.093 -1.961 0.249", "H -0.471 -1.952 1.751", "H 3.313 -1.990 1.387", "H -1.444 1.939 2.264"], "saddle 3": ["O 0.902 0.753 -0.653", "Ge -0.550 -0.321 -1.111", "Si -0.006 -2.620 -1.491", "Si -2.686 0.687 -0.736", "H -0.631 -0.809 0.716", "F -0.322 0.286 -2.928", "O 0.542 0.017 2.432", "O 2.733 -0.377 1.025", "O 0.372 2.445 1.423", "H 1.231 1.159 -1.472", "H -1.046 -3.453 -0.833", "H 1.309 -2.898 -0.859", "H 0.062 -2.965 -2.935", "H -2.500 1.831 0.195", "H -3.567 -0.321 -0.092", "H -3.323 1.175 -1.986", "H -0.536 2.778 1.354", "H -0.095 -0.435 1.561", "H 3.470 0.232 1.185", "H 1.472 -0.175 2.091", "H 0.429 1.002 2.246", "H 0.539 1.972 0.568", "H 2.200 0.038 0.300"]}, "run_times": ["search by a learned potential (OrbMol-v2) plus a model of solvation, 4 runs (11 to 23 atoms): 15 to 1,045 s each on 16 vCPUs (AMD EPYC).", "convergence of saddles, with the descents to their ends, by B3LYP-D4 in C-PCM water, in PySCF, 10 runs (23 atoms): 81 to 1,376 s each on 8 vCPUs (AMD EPYC, Intel Xeon).", "relaxation of the lowest candidates by B3LYP-D4 in C-PCM water, in PySCF, 3 runs (23 atoms): 307 to 453 s each on 8 vCPUs (AMD EPYC, Intel Xeon).", "vibrations by B3LYP-D4 in C-PCM water, in PySCF, 6 runs (23 atoms): 440 to 678 s each on 16 vCPUs (AMD EPYC, Intel Xeon).", "def2-TZVPD single points in PySCF, in four functionals in SMD water, and in ωB97M-V also in C-PCM and a vacuum, 12 runs (2 to 23 atoms): 5 to 718 s each on 4 vCPUs (AMD EPYC, Intel Xeon).", "relaxation of the lowest candidates by B3LYP-D4 in C-PCM water, in PySCF, 5 runs (2 to 12 atoms): 12 to 117 s each on 4 vCPUs (AMD EPYC).", "vibrations by B3LYP-D4 in C-PCM water, in PySCF, 5 runs (2 to 12 atoms): 4 to 341 s each on 4 vCPUs (AMD EPYC).", "search by a learned potential (OrbMol-v2) plus a model of solvation, 2 runs (2 atoms): 11 to 13 s each on 4 vCPUs (AMD EPYC)."]}